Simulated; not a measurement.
{"formula": "FePS3", "space_group": "C2/m", "property": "the gap and the moments in a hybrid functional", "method": {"name": "a hybrid functional, starting from the crystal as relaxed in r²SCAN+rVV10", "program": "dft", "settings": {"hybrid": "r2SCAN0"}, "run_in": "r²SCAN0", "as_run": ["The DFT code calculated the crystal as relaxed in r²SCAN+rVV10, with no atom moved and in its magnetic order, in r²SCAN0, which has 25% exact exchange at every range, with the rest of exchange and correlation from r²SCAN."], "in_general": "Bands and any moments are made self-consistent in the hybrid from the ground state's magnetic order, with atoms held and without spin–orbit coupling. The less a crystal screens, the more exact exchange it needs. In our tests against 125 nonmagnetic solids' measured gaps, HSE06 was mostly nearer where PBE0 gave under 5 eV, which averaged 0.5 too wide. PBE0 was nearer above. Beyond 6.5 eV both fell short. The DFT code gives the levels and the moments, and our own scripts find the band edges among them."}, "notes": ["The DFT code calculated the crystal as relaxed in r²SCAN+rVV10, with no atom moved and in its magnetic order, in r²SCAN0, which has 25% exact exchange at every range, with the rest of exchange and correlation from r²SCAN."], "structure": {"cell": {"a": 5.864, "b": 10.304, "c": 6.692, "beta": 107.13}, "sites": [["Fe", "4g", 0, 0.1762, 0], ["P", "4i", 0.4473, 0, 0.8291], ["S", "4i", 0.2381, 0, 0.2394], ["S", "8j", 0.2467, 0.3336, 0.2481]], "relaxed_in": "r²SCAN+rVV10", "starting_structure": "a measured one from the Crystallography Open Database"}, "values": {"band_gap_by_r²SCAN0_in_eV": 3.81}, "notes_on_the_results": {"notes": ["Band gap (r²SCAN0): 3.81 eV, indirect. The least direct gap is 3.89 eV. That is in the zone of the magnetic cell, which is twice as large as the crystal's primitive cell and folds its bands. r²SCAN+rVV10's own gap is 0.59 eV, and direct.", "Moments in r²SCAN0: Fe 3.58 (3.43 before) μB, with a net moment of 0.00 μB per formula unit."]}, "run_times": {"this_calculation": ["r²SCAN0 single point (20 atoms, 18 k-points, spin-polarised): 4.3 min on 16 vCPUs (AMD EPYC).", "r²SCAN0 single point with band energies, 2 runs (20 atoms, 18 k-points, spin-polarised): 4.6 min (bands at 2 k-points) and 11 min (bands at 9 k-points) on 16 vCPUs.", "Together these used 5.2 vCPU-hours."]}}